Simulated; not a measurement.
{"formula": "BaPd12Ge6", "space_group": "R-3m", "property": "optical response and colour of a metal", "method": {"name": "r²SCAN", "program": "dft", "known_error": "In our tests on 21 metals, its reflectance near 633 nm missed the measured one by 4 percentage points in the median, but by 19 to 28 in copper, TiN and AuAl₂, and in an earlier test by 38 in VN."}, "notes": ["The spectrum is that of independent particles, without local fields or spin–orbit coupling. The free electrons' damping isn't calculated, but taken as 0.1 eV. The transitions between bands are smeared by 0.1 eV, and their lifetimes, which would smooth peaks and dips, are left out.", "A reflectance is a flat surface's at normal incidence, and the colour is that of its mirror reflection in daylight. They and ε are means over polarisations. The film is free-standing and has that mean ε, and the sunlight is AM1.5G. The sphere is far smaller than the wavelength, and a value for a range is a mean over photon energy. The dip is the lowest clear local minimum from 390 to 750 nm, and its place is only rough.", "The lowest plasmon is taken as the first energy at which ε₁ rises through zero with an ε₂ under 2, or under 5 if that zero is sharp. The strongest peak of energy loss can lie far higher. Over 8 eV ε₁ often grazes zero, so the plasmon can be many eV wide, and another zero could have counted. Its energy hasn't been tested against measurement."], "values": {"unscreened_plasma_energy_of_free_electrons_eV": 3.14, "least_unscreened_plasma_energy_over_polarisations_eV": 2.88, "polarisation_of_plasmon_and_onset": "along c", "lowest_plasmon_eV": 18.26, "interband_onset_eV": null, "reflectance_percent": {"450 nm": 45, "550 nm": 55, "633 nm": 53, "650 nm": 51}, "permittivity_at_633_nm": {"ε1": 0.74, "ε2": 19}, "dip_in_reflectance": {"wavelength_nm": 700, "reflectance_percent": 49}, "interband_ε2": {"0.5 eV": 73, "0.75 eV": 42, "1 eV": 26, "1.25 eV": 21, "1.5 eV": 18, "2 eV": 19, "3 eV": 9.3, "5 eV": 6.6}, "colour_CIELAB": {"L*": 78, "a*": -2, "b*": 8, "C*": 9}, "sunlight_absorbed_by_an_opaque_piece_percent": 44, "daylight_through_a_10_nm_film_percent": 29, "width_of_hyperbolic_range_eV": 0.0, "absorption_of_a_small_sphere_in_water_um2_per_um3": {"400 to 700 nm": 21, "700 to 1350 nm": 7.0}, "mean_interband_ε2_from_800_to_2500_nm": 32}, "structure": {"cell": {"a": 11.465, "c": 8.711}, "sites": [["Ba", "3a", 0, 0, 0], ["Pd", "18g", 0.3733, 0, 0.5], ["Pd", "18h", 0.0907, 0.9093, 0.3528], ["Ge", "18h", 0.1448, 0.8552, 0.6102]], "relaxed_in": "r²SCAN", "starting_structure": "a calculated one from the Alexandria database"}, "ground_state": {"method": "r²SCAN", "program": "dft", "energy_above_hull_meV_per_atom": 46, "magnetic_order": "none"}, "notes_on_the_results": {"notes": ["The free electrons' plasma energy is 3.14 eV (2.9 across c and 3.6 along c). The plasmon is given for light polarised along c, where the crystal conducts best. That polarisation's ε₁ first rises through zero at 3.15 eV, but with an ε₂ of 7.7 that is too damped to count as a plasmon. The lowest zero that is sharp, or has little loss, is the plasmon at 18.26 eV.", "For light polarised along c, the ε₂ of the transitions between bands is already over 1 at 0.3 eV, the lowest energy that is looked at, so no onset is given. A clear window, in which it stays under 1 just above the plasmon, is looked for only where the plasmon lies under 5 eV.", "At 633 nm, by axis, ε is 2.3 + 20i across c and −2.4 + 18i along c. Depending on the polarisation, it reflects 52% across c and 55% along c, a contrast of 3 points.", "The absorption of a small sphere of it in water has no strong, clear peak between 0.5 and 5 eV, but rises to 62 μm² per μm³ by 5 eV. The sphere's plasmon needs ε₁ near −3.5 and a small ε₂.", "From 5.76 eV to 8 eV, the highest that is looked at, ε₁ is negative for one polarisation and positive for another, and that is the widest of several such stretches. But to count as hyperbolic it has to be larger in size than ε₂ in both, and no such range is 0.05 eV wide. Within that stretch it comes nearest at 6.62 eV, where ε is 0.38 + 4.6i across c and −0.40 + 4.8i along c."]}, "run_times": {"this_property": ["r²SCAN single point with independent-particle optics (19 atoms, 6×6×6 k-mesh, 320 bands, k·p interpolation between the k-points): 2.1 min on 16 vCPUs (Intel Xeon)."]}}